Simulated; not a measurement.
{"formula": "BaSm2CuO5", "space_group": "Pnma", "property": "the electronic and static permittivities, Born charges and optical vibrations at Γ", "method": {"name": "the dielectric response, starting from the crystal as relaxed in BLYP", "program": "our DFT code", "run_in": "BLYP", "as_run": ["Our DFT code calculated the response to a field and the vibrations at Γ by perturbation theory in BLYP, for the relaxed crystal, in its magnetic order and averaged over that order's domains."], "by_quantity": ["birefringence: BLYP, of the electrons alone, at long wavelengths; in size", "refractive index: BLYP, of the electrons alone, at long wavelengths"], "in_general": "Perturbation theory gives the electronic permittivity and, except in most magnets, the Born charges. Where it can't take the ground state's functional, another stands in. Harmonic vibrations give the ions' part. Against measurements, r²SCAN's electronic permittivity was typically 5% off (HSE06's 2%), at worst 31% high or 66% low, and the top frequency 3%. Across 120 crystals, r²SCAN's static permittivity was typically 4% off below 20, and 21% above. Our DFT code gives the electrons' response and force constants. A repeat uses VASP. Our own scripts take slopes where runs give only forces or Berry phases, impose symmetry and sum rules, find the modes, and apply Gonze and Lee's formulas.", "caveats": ["In our tests r²SCAN's ε∞ was 7% above measurement in GaAs, but 29% in Cu₂O, whose band edge has d states.", "Our PAW files hold the 4f electrons of Sm in the core, as those of a trivalent ion, so its 4f moments and levels are left out unless a method treats that shell by name."]}, "notes": ["Our DFT code calculated the response to a field and the vibrations at Γ by perturbation theory in BLYP, for the relaxed crystal, in its magnetic order and averaged over that order's domains."], "caution": "Some of these results are doubtful; see the notes after them.", "values": {"electronic_permittivity": 6.34, "static_permittivity": 27.8, "refractive_index": 2.518, "birefringence": 0.505, "lowest_optical_vibration_at_Γ_in_cm⁻¹": 43, "highest_vibration_at_Γ_without_the_longitudinal_shift_in_cm⁻¹": 542, "highest_vibration_at_Γ_with_the_longitudinal_shift_in_cm⁻¹": 544}, "structure": {"cell": {"a": 12.58, "b": 5.861, "c": 7.554}, "sites": [["Ba", "4c", 0.0929, 0.25, 0.0658], ["Sm", "4c", 0.2147, 0.25, 0.6074], ["Sm", "4c", 0.4269, 0.25, 0.893], ["Cu", "4c", 0.3375, 0.25, 0.2736], ["O", "4c", 0.4054, 0.25, 0.5803], ["O", "8d", 0.0703, 0.5094, 0.6586], ["O", "8d", 0.2285, 0.0073, 0.3467]], "relaxed_in": "BLYP", "starting_structure": "a measured one from the Crystallography Open Database"}, "notes_on_the_results": {"notes": ["Electronic permittivity ε∞, with the ions held: 7.11 along a, 7.18 along b and 4.73 along c, with a mean of 6.34. Well below the gap and above the vibrations, the mean gives a refractive index of 2.518, and the birefringence is 0.505. In BLYP, whose gaps are usually too narrow, the least direct gap is only 0.85 eV, so the index and the figures that follow from it may be too large. In our tests r²SCAN's ε∞ was 7% above measurement in GaAs, but 29% in Cu₂O, whose band edge has d states.", "Born charges in e, as means over directions, with their range over an element's sites: Ba +2.79, Sm +3.75 to +4.25, Cu +1.55, O −2.66 to −2.42.", "Static permittivity, with the ions free and the cell held: 24.3 along a, 31.0 along b and 28.0 along c, with a mean of 27.8. Of the 21.4 that the ions add to the mean, 3.42 comes from the vibration at 64 cm⁻¹ (kinetic energy 76% Ba and 12% Sm), 2.90 from that at 73 cm⁻¹ (60% Ba, 27% O and 12% Sm) and 1.91 from that at 172 cm⁻¹ (64% O, 23% Sm and 12% Cu). The lowest vibration that adds 0.1 or more is at 45 cm⁻¹ (78% O and 15% Ba), and adds 1.07. The polar vibrations' mean frequency, weighted by what each adds and taken over inverse squares, is 93 cm⁻¹.", "Optical vibrations at Γ, without the longitudinal shift, run from 43 to 542 cm⁻¹, and number 105. The lowest one's kinetic energy is 85% Ba and 11% Sm, and the highest one's 100% O. With the field that a long polar wave brings, the highest frequency in any direction is 544 cm⁻¹."], "on_the_method": {"caveats": ["In BLYP, whose gaps are usually too narrow, the least direct gap is only 0.85 eV, so the index and the figures that follow from it may be too large."]}}, "run_times": {"this_calculation": ["Our DFT code, BLYP DFPT Γ-point phonons, permittivity and Born charges with their ground state (72 atoms, 36 k-points, 192-point k-mesh for the field's response in a reduced basis, spin-polarised): 12 h on 32 vCPUs (AMD EPYC)."]}}